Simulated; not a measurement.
{"title": "PH₃(g) → PH₂* + H*, at two bonded surface atoms (bare Ga and bare P) on GaP(110)", "sort": "dissociative adsorption", "process": "epitaxy on GaP from the vapour, or its doping, pretreatment or contamination", "equation": "PH₃(g) → PH₂* + H*", "surface": "GaP(110): unreconstructed, and the face of cleavage rather than the usual one of growth. It is clean. The site is two bonded surface atoms (Ga and P), which are bare. In the equation, * marks a group on the surface.", "molecules": ["phosphine"], "series": [{"series": "dissociative adsorption, as the crystal changes (reaction: PH₃(g) → PH₂* + H*; face: (110); cover of the other sites: none; site: two bonded surface atoms)", "what_changes": "the crystal", "here": "GaP, at two bonded surface atoms (bare Ga and bare P)"}, {"series": "dissociative adsorption, as the face changes (reaction: PH₃(g) → PH₂* + H*; crystal: GaP; cover of the other sites: none)", "what_changes": "the face", "here": "(110), at two bonded surface atoms (bare Ga and bare P)"}, {"series": "dissociative adsorption, as the reaction changes (crystal: GaP; face: (110); cover of the other sites: none; at two bonded surface atoms (bare Ga and bare P))", "what_changes": "the reaction", "here": "PH₃(g) → PH₂* + H*"}], "method": {"slab": "The slab has 5 atomic layers, and was built at the bulk's r²SCAN+rVV10 lattice constants. Its lowest layer is held, as is the underside's ending of H. The top's reconstruction and cover were chosen, and weren't tested against others. For this record DFT relaxed all but the 24 held atoms of the slab's 72 (Ga₃₀P₃₀H₁₂), in a periodic cell of 11.53 by 10.87 Å at 90° (1.25 nm²) that is 25 Å high. Any DFT that went into making the slab beforehand, as for its lattice constants, was done in our DFT code, another plane-wave PAW code.", "dft": "Plane-wave PAW DFT in VASP 6.6.1, with a cutoff of 500 eV, a 2×2 mesh of k-points shifted from Γ by 0.5 and 0.5 of a step, Gaussian smearing of 0.02 eV and a dipole correction. Each gas is one molecule in a box, at the same cutoff. The PAW datasets are VASP's Ga_d, H_GW and P_h, whose projectors are applied in real space on slabs. Structures were converged on r²SCAN+rVV10's own forces, to 0.03 eV/Å unless a doubt says otherwise, by our optimiser, in which a learned potential only chooses the next point. Each energy is then a single point from a fresh start, with its total moment held at a whole number. Where a closed shell on a slab had orbitals that polarise easily, or a narrow gap, a start with opposed moments was tried too, and a triplet if that won, if the gap was narrow or, in r²SCAN+rVV10, if one atom had filled and empty levels close together. A molecule with a small gap was tried at other total moments. Other methods began from r²SCAN+rVV10's moments, and on a slab kept an open shell's total. The lowest state is given, and that search can miss a lower one. The values in HSE06-D3(BJ), rev-vdW-DF2 and RPBE are such single points on r²SCAN+rVV10's structures, and not those methods' own minima or saddles. RPBE has no dispersion term, so can put a state that dispersion binds, as it does a large adsorbed molecule, far too high. Short launches in RPBE start each run, seed its spins, and print the charges of r²SCAN+rVV10's orbitals, which they then hold still. Their energies and forces, of which VASP can warn, aren't used.", "search": "Paths were searched with the potential PET-MAD (PET-MAD-S 1.6, learned from r²SCAN without spin), with D3(BJ) added. From 2 choices of reacting atoms it relaxed 108 poses with the bonds half made, tried to climb from 16 of them to saddles, and drove the bonds from 10 other starts, and found 18 paths, repeats included. The choices were of these sorts: PH₂ goes to the Ga atom and H to the P atom; PH₂ goes to the P atom and H to the Ga atom. 3 of the lowest paths were then tried in DFT. The record gives one that runs downhill from the gas if there is one, and otherwise the lowest, preferring those without side reactions. Each saddle has a negative curvature in DFT, and was followed down on both sides. A lower path, or another reaction altogether, may exist. Any barrier between the gas and the path's start wasn't searched for in DFT.", "zero_point_terms": "They are harmonic, from the vibrations of 10 atoms at and around the reacting bonds, with all the others held. Each is for r²SCAN+rVV10's own states, and needn't suit a method whose value is between others. DFT's are from central differences of 0.03 Å, which soften the turning of an X–H, so that a free H₂'s or HF's reads up to about 200i cm⁻¹. "}, "known_errors": ["This sort of step missed our check against measurements. Against 3 measured activation energies of hydrides' and HCl's sticking on Si(001) and Ge(001), with zero-point terms added and the lowest of our mechanisms for each, r²SCAN+rVV10 was off by 0.33 eV on average (98% of their mean size), and too low in each. On the same structures the error was 0.26 eV (77%) in HSE06-D3(BJ), 0.21 eV (62%) in rev-vdW-DF2, 0.19 eV (57%) in RPBE. An apparent activation energy of sticking is only a rough measure of the saddle's energy from the gas. These checks, and any counts of repeated searches, are from calculations in our DFT code, another code. On our DFT code's structures for 81 cases, VASP's barriers and energies differed from that code's by a mean 0.016 eV in r²SCAN+rVV10 (1.4% of their mean size), by 0.009 eV or less in HSE06-D3(BJ) and RPBE (under 1%), and by 0.031 eV in rev-vdW-DF2 (3%). In the 38 quickest of 64 cases that were repeated whole, r²SCAN+rVV10's values differed by a median 0.013 eV (1%). But three of those searches ended with another path or site, and had values up to fourfold, or 1.5 eV, apart.", "In 94 random steps of this kind, a second search with two to four times the tries found a path more than 0.1 eV lower, or one with no barrier, in 6, where barriers averaged 1.0 eV. Six slower ones hadn't ended, and neither search can find a mechanism that wasn't among its routes.", "In our DFT code, a finer k-mesh moved barriers and reaction energies by under 0.01 eV on average (under 1%), and by 0.17 eV at most.", "Energies are electronic ones, extrapolated to no smearing, with no zero-point, thermal or entropy terms and no spin–orbit coupling. They hold for this slab and coverage, and the slab's size wasn't varied for this case."], "reacting_bonds": {"site_and_mechanism": "PH₂ goes to the Ga atom and H to the P atom", "bonds_to_form": ["P73–Ga5", "H74–P2"], "bonds_to_break": ["P73–H74"]}, "outcome": "One saddle was found on the path.", "values": [{"quantity": "barrier", "definition": "The energy of the saddle less that of the path's start.", "eV": {"r²SCAN+rVV10": 1.26, "HSE06-D3(BJ)": 1.31, "rev-vdW-DF2": 1.21, "RPBE": 1.21}, "agreement": "The slab's 3 methods with dispersion span 0.10 eV, or 8% of r²SCAN+rVV10's value.", "zero_point_term_to_add_eV": {"r²SCAN+rVV10": -0.11}}, {"quantity": "saddle's energy from the gas", "definition": "The energy of the saddle less that of the reactants apart. It's negative where the saddle lies below the gas's level.", "eV": {"r²SCAN+rVV10": 0.38, "HSE06-D3(BJ)": 0.31, "rev-vdW-DF2": 0.44, "RPBE": 0.97}, "agreement": "The slab's 3 methods with dispersion agree on the sign, and span 0.13 eV, or 34% of r²SCAN+rVV10's value. RPBE, without dispersion, has the same sign as r²SCAN+rVV10.", "zero_point_term_to_add_eV": {"r²SCAN+rVV10": -0.03}}, {"quantity": "reverse barrier", "definition": "The energy of the saddle less that of the path's end.", "eV": {"r²SCAN+rVV10": 1.24, "HSE06-D3(BJ)": 1.31, "rev-vdW-DF2": 1.2, "RPBE": 1.23}, "agreement": "The slab's 3 methods with dispersion span 0.11 eV, or 9% of r²SCAN+rVV10's value.", "zero_point_term_to_add_eV": {"r²SCAN+rVV10": -0.08}}, {"quantity": "adsorption energy", "definition": "The energy of the path's start less that of the reactants apart. It's negative where the gas binds, before it reacts. Only places near the reacting sites were searched.", "eV": {"r²SCAN+rVV10": -0.88, "HSE06-D3(BJ)": -1.01, "rev-vdW-DF2": -0.77, "RPBE": -0.25}, "agreement": "The slab's 3 methods with dispersion agree on the sign, and span 0.24 eV, or 27% of r²SCAN+rVV10's value. RPBE, without dispersion, has the same sign as r²SCAN+rVV10.", "zero_point_term_to_add_eV": {"r²SCAN+rVV10": 0.08}}, {"quantity": "reaction energy", "definition": "The energy of the path's end less that of the reactants apart. It's negative where the step releases energy. The product is the minimum in which this path ends, and may not be the lowest.", "eV": {"r²SCAN+rVV10": -0.86, "HSE06-D3(BJ)": -1.0, "rev-vdW-DF2": -0.76, "RPBE": -0.26}, "agreement": "The slab's 3 methods with dispersion agree on the sign, and span 0.24 eV, or 28% of r²SCAN+rVV10's value. RPBE, without dispersion, has the same sign as r²SCAN+rVV10.", "zero_point_term_to_add_eV": {"r²SCAN+rVV10": 0.04}}], "rate_constants": {"about": "log₁₀ of rates in s⁻¹ over one saddle at one site, by harmonic transition-state theory. Each takes its method's energies, and r²SCAN+rVV10's quantum vibrations of the atoms that the zero-point terms cover, with those under 50 cm⁻¹ raised to that. The spread is that of the methods with dispersion. It isn't the whole error, since tunnelling, other paths, anharmonic motion and the other atoms' entropy are left out. None is given where a barrier is too low for the theory, or from a molecule that the method binds by under 3kT. They haven't been checked against measurements, and aren't rates of growth or etching.", "tables": [{"of": "From the gas over the saddle. It's for a free site and an ideal gas at 1 Torr, and holds while adsorbed molecules mostly desorb again. None is given where they would mostly fill the site.", "rates": [{"celsius": 400, "log10_per_second": {"r²SCAN+rVV10": -0.4, "HSE06-D3(BJ)": 0.1, "rev-vdW-DF2": -0.9, "RPBE": -4.8}, "spread_in_decades": 1.0}, {"celsius": 550, "log10_per_second": {"r²SCAN+rVV10": 0.2, "HSE06-D3(BJ)": 0.6, "rev-vdW-DF2": -0.2, "RPBE": -3.4}, "spread_in_decades": 0.8}, {"celsius": 700, "log10_per_second": {"r²SCAN+rVV10": 0.6, "HSE06-D3(BJ)": 1.0, "rev-vdW-DF2": 0.3, "RPBE": -2.4}, "spread_in_decades": 0.7}]}, {"of": "From the path's start over the saddle. The molecule can desorb instead, so this doesn't rank gases by how readily they react.", "rates": [{"celsius": 400, "log10_per_second": {"r²SCAN+rVV10": 3.8, "HSE06-D3(BJ)": 3.4, "rev-vdW-DF2": 4.2, "RPBE": null}, "spread_in_decades": 0.8}, {"celsius": 550, "log10_per_second": {"r²SCAN+rVV10": 5.4, "HSE06-D3(BJ)": 5.1, "rev-vdW-DF2": 5.7, "RPBE": null}, "spread_in_decades": 0.6}, {"celsius": 700, "log10_per_second": {"r²SCAN+rVV10": 6.6, "HSE06-D3(BJ)": 6.3, "rev-vdW-DF2": 6.8, "RPBE": null}, "spread_in_decades": 0.5}]}, {"of": "Backwards from the path's end over the saddle.", "rates": [{"celsius": 400, "log10_per_second": {"r²SCAN+rVV10": 3.6, "HSE06-D3(BJ)": 3.1, "rev-vdW-DF2": 3.8, "RPBE": 3.6}, "spread_in_decades": 0.7}, {"celsius": 550, "log10_per_second": {"r²SCAN+rVV10": 5.2, "HSE06-D3(BJ)": 4.8, "rev-vdW-DF2": 5.4, "RPBE": 5.2}, "spread_in_decades": 0.6}, {"celsius": 700, "log10_per_second": {"r²SCAN+rVV10": 6.3, "HSE06-D3(BJ)": 5.9, "rev-vdW-DF2": 6.5, "RPBE": 6.4}, "spread_in_decades": 0.6}]}]}, "notes": ["HSE06-D3(BJ)'s exact exchange is on VASP's coarser grid (PRECFOCK = Fast). "], "states": {"about": "All of these are r²SCAN+rVV10's, unless a key names another method. An atom's number is its place in the cell, and a bonded neighbour is any atom within about 1.3 times the sum of the covalent radii, which at a saddle can be a mere contact. Energies count from the surface before the step, with any arriving gas far away. An imaginary wavenumber is from DFT's curvature along a direction that the optimiser's model gave, so its size is roughly a lower limit. Stiff vibrations are the harmonic ones above 1300 cm⁻¹, of the atoms around the reacting bonds alone. A slab's gap and edges are those of the whole thin slab at its k-points, surface states and underside included, so they aren't the material's own. Those points omit Γ, so they can overstate even the slab's gap, and serve only to compare states. Where a molecule has no bound empty level, its LUMO is a state of its box. The dipole is the whole cell's, and is positive where its positive end is on top. Bader's charges are from VASP's smooth valence density, in basins that critic2 found, and in tests lay up to 0.23 e from those of our DFT code (about 6% of Si's, and 10% of H's). ", "in_order": [{"state": "the surface before the step", "is": "a minimum", "bonded_neighbours_Å": {"P2": "Ga5 2.31, Ga4 2.31, Ga14 2.37", "Ga5": "P2 2.31, P3 2.31, P17 2.32"}, "bader_charges_e": {"P2": -0.77, "Ga5": 0.8}, "gap_eV": {"r²SCAN+rVV10": 1.87, "HSE06-D3(BJ)": 2.34}, "band_edges_from_the_vacuum_eV": {"r²SCAN+rVV10": {"highest_filled": -5.79, "lowest_empty": -3.92}, "HSE06-D3(BJ)": {"highest_filled": -6.03, "lowest_empty": -3.69}}, "dipole_e_Å": -0.24}, {"state": "the arriving gas", "is": "a molecule of PH₃", "lengths_Å": {"P73–H74": 1.42}, "stiff_vibrations_per_cm": [2391, 2400, 2401], "bonded_neighbours_Å": {"P73": "H74 1.42, H76 1.42, H75 1.42", "H74": "P73 1.42"}, "bader_charges_e": {"P73": 1.35, "H74": -0.45}, "homo_lumo_gap_eV": {"r²SCAN+rVV10": 6.75, "HSE06-D3(BJ)": 6.92}}, {"state": "the path's start", "is": "a minimum", "energy_eV": -0.88, "lengths_Å": {"P73–Ga5": 2.48, "H74–P2": 3.73, "P73–H74": 1.41}, "stiff_vibrations_per_cm": [2428, 2452, 2476], "bonded_neighbours_Å": {"P2": "Ga4 2.30, Ga5 2.35, Ga14 2.36", "Ga5": "P17 2.34, P3 2.35, P2 2.35, P73 2.48", "P73": "H76 1.41, H75 1.41, H74 1.41, Ga5 2.48", "H74": "P73 1.41"}, "bader_charges_e": {"P2": -0.8, "Ga5": 0.83, "P73": 1.41, "H74": -0.43, "sum over the atoms from the gas": 0.16}, "gap_eV": {"r²SCAN+rVV10": 1.91, "HSE06-D3(BJ)": 2.38}, "dipole_e_Å": 0.21}, {"state": "the saddle", "is": "a saddle", "energy_eV": 0.38, "lengths_Å": {"P73–Ga5": 2.37, "H74–P2": 1.69, "P73–H74": 1.77}, "angles_deg": {"H74–P73–Ga5": 77, "P73–H74–P2": 120}, "imaginary_wavenumber_per_cm": 942, "stiff_vibrations_per_cm": [2359, 2426], "bonded_neighbours_Å": {"P2": "H74 1.69, Ga4 2.31, Ga14 2.36, Ga5 2.40", "Ga5": "P17 2.32, P3 2.34, P73 2.37, P2 2.40", "P73": "H75 1.41, H76 1.42, H74 1.77, Ga5 2.37", "H74": "P2 1.69, P73 1.77"}, "bader_charges_e": {"P2": -0.73, "Ga5": 0.84, "P73": 0.72, "H74": 0.05, "sum over the atoms from the gas": -0.08}, "gap_eV": {"r²SCAN+rVV10": 1.93, "HSE06-D3(BJ)": 2.4}, "dipole_e_Å": -0.04}, {"state": "the path's end", "is": "a minimum", "energy_eV": -0.86, "lengths_Å": {"P73–Ga5": 2.33, "H74–P2": 1.42, "P73–H74": 3.91}, "stiff_vibrations_per_cm": [2365, 2381, 2395], "bonded_neighbours_Å": {"P2": "H74 1.42, Ga4 2.33, Ga14 2.37, Ga5 2.45", "Ga5": "P73 2.33, P3 2.35, P17 2.39, P2 2.45", "P73": "H75 1.42, H76 1.42, Ga5 2.33", "H74": "P2 1.42"}, "bader_charges_e": {"P2": -0.15, "Ga5": 0.84, "P73": 0.62, "H74": -0.42, "sum over the atoms from the gas": -0.68}, "gap_eV": {"r²SCAN+rVV10": 1.9, "HSE06-D3(BJ)": 2.38}, "dipole_e_Å": -0.32}]}, "structures": {"about": "Positions in Å of the reacting groups and the atoms that hold them, with the vacuum along +z. The slab is periodic in its plane, so two bonded atoms may be printed a cell apart. The minima and saddles are r²SCAN+rVV10's.", "the path's start": "P2 3.86 1.15 15.17; P3 7.70 1.12 15.15; Ga4 1.93 2.26 14.57; Ga5 5.79 2.43 14.77; Ga14 3.85 -0.03 13.12; P17 5.77 4.01 13.04; P73 5.93 3.73 16.87; H74 5.55 2.93 17.97; H75 5.16 4.89 17.11; H76 7.21 4.15 17.30", "the saddle": "P2 3.85 1.26 14.96; P3 7.68 1.14 15.16; Ga4 1.85 2.31 14.52; Ga5 5.86 2.57 14.84; Ga14 3.84 -0.14 13.06; P17 5.78 4.04 13.04; P73 5.11 3.02 17.04; H74 4.22 1.56 16.59; H75 4.11 4.01 16.95; H76 5.93 3.59 18.06", "the path's end": "P2 3.88 1.37 14.85; P3 7.70 1.09 15.17; Ga4 1.78 2.33 14.53; Ga5 5.95 2.65 15.10; Ga14 3.86 -0.10 12.99; P17 5.78 3.97 13.12; P73 5.74 3.56 17.24; H74 3.69 0.49 15.94; H75 5.16 4.79 16.83; H76 7.06 4.08 17.25"}, "run_times": ["relaxations with the learned potential PET-MAD and D3(BJ) (72 atoms): 32 s on 8 vCPUs (AMD EPYC).", "search for the step's paths with the learned potential PET-MAD and D3(BJ) (76 atoms): 2,068 s on 16 vCPUs (AMD EPYC).", "r²SCAN+rVV10 relaxation in VASP, with the learned potential PET-MAD choosing the steps, 2 runs (72 to 76 atoms): 681 to 793 s each on 32 vCPUs (AMD EPYC).", "r²SCAN+rVV10 single point in VASP, after a rough start in RPBE, 5 runs (72 to 76 atoms): 289 to 532 s each on 32 vCPUs (AMD EPYC, Intel Xeon).", "r²SCAN+rVV10 relaxation of a molecule in VASP, with the learned potential PET-MAD choosing the steps (4 atoms): 144 s on 8 vCPUs (AMD EPYC).", "r²SCAN+rVV10 single point of a molecule in VASP, after a rough start in RPBE (4 atoms): 100 s on 8 vCPUs (AMD EPYC).", "r²SCAN+rVV10 search for saddles and their ends in VASP, with the learned potential PET-MAD choosing the steps (76 atoms): 10,170 s on 32 vCPUs (AMD EPYC).", "rev-vdW-DF2 single point of a molecule in VASP, after a rough start in RPBE (4 atoms): 47 s on 8 vCPUs (AMD EPYC).", "RPBE single point of a molecule in VASP, after a rough start in RPBE (4 atoms): 17 s on 8 vCPUs (AMD EPYC).", "HSE06-D3(BJ) single point of a molecule in VASP, after a rough start in RPBE (4 atoms): 37 s on 8 vCPUs (AMD EPYC).", "rev-vdW-DF2 single point in VASP, after a rough start in RPBE, 4 runs (72 to 76 atoms): 215 to 306 s each on 32 vCPUs (AMD EPYC, Intel Xeon).", "RPBE single point in VASP, after a rough start in RPBE, 4 runs (72 to 76 atoms): 191 to 392 s each on 32 vCPUs (AMD EPYC, Intel Xeon).", "HSE06-D3(BJ) single point in VASP, after a rough start in RPBE, 4 runs (72 to 76 atoms): 1,566 to 2,292 s each on 32 vCPUs (AMD EPYC).", "r²SCAN+rVV10 force constants by finite differences in VASP, 4 runs (72 to 76 atoms): 8,194 to 10,756 s each on 32 vCPUs (AMD EPYC, Intel Xeon).", "r²SCAN+rVV10 force constants by finite differences in VASP (4 atoms): 666 s on 8 vCPUs (AMD EPYC)."]}